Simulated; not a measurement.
{"title": "HF splitting its H–F bond, from starts over Ga and O, on amorphous InGaZnO₄ with 6.9 OH per nm²", "sort": "an etchant's dissociation", "process": "chemical etching, by neutral molecules or atoms in a vacuum, with no ions, light or solvent", "equation": "the surface + HF(g) → F (on 1 Ga) + H (on 1 O)", "notation": "A star marks an atom that is bound to the rest of the solid, a dot a dangling bond, and (g) one molecule or atom in the gas.", "surface": "amorphous InGaZnO₄ with 6.9 OH per nm².", "molecules": ["HF, hydrogen fluoride"], "series": [{"series": "A molecule parts over two of the surface's atoms (the proton's relay: none; the surface: amorphous InGaZnO₄ with 6.9 OH per nm²; the atoms to which its halves are drawn: Ga and O)", "what_changes": "the etchant", "here": "HF"}, {"series": "A molecule parts over two of the surface's atoms (the etchant: HF; the proton's relay: none; the atoms to which its halves are drawn: a cation and O)", "what_changes": "the surface and its site", "here": "amorphous InGaZnO₄ with 6.9 OH per nm²; Ga and O"}], "method": {"slab": "The slab was cut from a glass that the learned potential PET-MAD-S 1.6 quenched from the melt, and that r²SCAN+rVV10 relaxed to zero stress. Its lower part is held, and carries three split water molecules. That potential placed the water, and annealed the slab, and r²SCAN+rVV10 then chose among several forms. For this record DFT relaxed all but the 49 held atoms of the slab's 105 (Ga₁₂In₁₂Zn₁₂H₁₄O₅₅), in a periodic cell of 10.83 by 10.76 Å at 88° (1.16 nm²) that is 25 Å high.", "dft": "Plane-wave PAW DFT, with a cutoff of 570 eV (around which the plane waves fade out), the Γ point alone, Gaussian smearing of 0.01 eV and a dipole correction. Each gas is one molecule in a box, at the same cutoff. Structures were converged on r²SCAN+rVV10's own forces, to 0.03 eV/Å unless a doubt says otherwise, by our optimiser, in which a learned potential only chooses the next point. Each energy is then a single point with a search for lower electronic states, magnetic ones included. The values in HSE06-D3(BJ), rev-vdW-DF2, RPBE and ωB97M-V are such single points on r²SCAN+rVV10's structures, and not those methods' own minima or saddles. RPBE has no dispersion term, so can put a state that dispersion binds, as it does a large adsorbed molecule, far too high.", "search": "Paths were searched with the potential PET-MAD (PET-MAD-S 1.6, learned from r²SCAN without spin), with D3(BJ) added. From 8 choices of reacting atoms it relaxed 179 poses with the bonds half made, tried to climb from 28 of them to saddles, and drove the bonds from 16 other starts, and found 17 paths, repeats included. 5 of the lowest paths were then tried in DFT. The record gives one that runs downhill from the gas if there is one, and otherwise the lowest, preferring those without side reactions. Each saddle has a negative curvature in DFT, and was followed down on both sides. A lower path, or another reaction altogether, may exist. Any barrier between the gas and the path's start wasn't searched for in DFT. Beside those counts, a second search from 40 new starts, with another learned potential, offered DFT two further paths. DFT also relaxed an adsorbed form that an earlier search had met on this surface, for this step or another. That gave the adsorbed complex, in which the gas lies 5.2 Å from the nearest of the surface's reacting atoms.", "zero_point_terms": "They are harmonic, from the vibrations of 9 atoms at and around the reacting bonds, with all the others held.", "warnings": "The optimiser's points go through the program's interface for dynamics, which can warn of a trajectory's energy whenever the search jumps to an unrelated structure. A real change of electronic state at a given structure shows against its single point, and is then listed as a doubt."}, "known_errors": ["This sort of step hasn't been checked against measurements. Where 17 saddles from the same search were set against experiments, mostly for small molecules on silicon and metals, r²SCAN+rVV10's energy from the gas was off by 0.38 eV on average (70% of their mean size), and too low in 16.", "In a random 44 steps with a whole barrier, a harder search from another seed moved that by a mean 0.04 eV (3%), and lowered no highest saddle by over 0.05 eV, but in two it found only a barrier 0.3 or 0.5 eV (5 or 48%) higher. Of eight with a partial or stray path, it lowered one by 1.05 eV (75% of those barriers' mean). Of 11 with no barrier, it gave a saddle in one. ", "Energies are electronic ones, extrapolated to no smearing, with no zero-point, thermal or entropy terms and no spin–orbit coupling. They hold for this slab and coverage, and the slab's size wasn't varied for this case."], "doubts": ["This is one patch of 1.2 nm² of one glass, whose sites differ from each other and from other patches'."], "reacting_bonds": {"mechanism_searched": "The molecule's F is drawn towards Ga, but may end elsewhere. Its H is drawn towards O, but may end elsewhere.", "site_and_mechanism": "over two bonded atoms", "bonds_to_break": ["F106–H107"], "pairs_that_the_search_drew_together": ["Ga70–F106", "O77–H107"]}, "outcome": "One saddle was found on the path.", "values": [{"quantity": "barrier"}, {"quantity": "saddle's energy from the gas"}, {"quantity": "reverse barrier"}, {"quantity": "adsorption energy", "definition": "The energy of the adsorbed complex less that of the reactants apart. It's negative where the gas binds, before it reacts. Only places near the reacting sites were searched.", "eV": {"r²SCAN+rVV10": -0.97, "HSE06-D3(BJ)": -0.94, "rev-vdW-DF2": -0.93, "RPBE": -0.67, "ωB97M-V": -0.83}, "agreement": "The slab's 4 methods with dispersion agree on the sign, and span 0.14 eV, or 14% of r²SCAN+rVV10's value. RPBE, without dispersion, has the same sign as r²SCAN+rVV10.", "zero_point_term_to_add_eV": {"r²SCAN+rVV10": 0.04}}, {"quantity": "reaction energy", "definition": "The energy of the path's end less that of the reactants apart. It's negative where the step releases energy. The product is the minimum in which this path ends, and may not be the lowest.", "eV": {"r²SCAN+rVV10": -0.97, "HSE06-D3(BJ)": -0.78, "rev-vdW-DF2": -0.76, "RPBE": -0.3, "ωB97M-V": -0.87}, "agreement": "The slab's 4 methods with dispersion agree on the sign, and span 0.21 eV, or 22% of r²SCAN+rVV10's value. RPBE, without dispersion, has the same sign as r²SCAN+rVV10.", "zero_point_term_to_add_eV": {"r²SCAN+rVV10": 0.11}}, {"quantity": "reaction energy to the lowest product found", "definition": "The energy of the same bond's splitting, to the lowest product of a separate search over sites and conformers, which a learned potential proposed and DFT relaxed. No path to that product was calculated. This case's series take this value. Its route or site: over two bonded atoms. In it O69 is bonded to H107, Zn73 and Ga84; Ga81 is bonded to F106, O66, O67 and O79; F106 is bonded to Ga81; H107 is bonded to O69. The lowest product also has O69–Ga81 parted, which its energy includes.", "eV": {"r²SCAN+rVV10": -1.67, "HSE06-D3(BJ)": -1.52, "rev-vdW-DF2": -1.5, "RPBE": -1.13, "ωB97M-V": -1.66}, "agreement": "The slab's 4 methods with dispersion agree on the sign, and span 0.17 eV, or 10% of r²SCAN+rVV10's value. RPBE, without dispersion, has the same sign as r²SCAN+rVV10."}], "states": {"about": "All of these are r²SCAN+rVV10's, unless a key names another method. An atom's number is its place in the cell, and a bonded neighbour is any atom within about 1.3 times the sum of the covalent radii, which at a saddle can be a mere contact. Energies count from the surface before the step, with any arriving gas far away. An imaginary wavenumber is from DFT's curvature along a direction that the optimiser's model gave, so its size is a lower limit. Stiff vibrations are the harmonic ones above 1300 cm⁻¹, of the atoms around the reacting bonds alone. A slab's gap and edges are those of the whole thin slab at its k-points, surface states and underside included, so they aren't the material's own. Where a molecule has no bound empty level, its LUMO is a state of its box. The dipole is the whole cell's, and is positive where its positive end is on top.", "in_order": [{"state": "the surface before the step", "is": "a minimum", "bonded_neighbours_Å": {"Ga70": "O79 1.81, O77 1.85, O56 1.88, O74 1.88", "O77": "Ga70 1.85, Ga65 1.91, In59 2.20"}, "bader_charges_e": {"Ga70": 1.94, "O77": -1.3}, "gap_eV": {"r²SCAN+rVV10": 1.91, "HSE06-D3(BJ)": 3.06}, "band_edges_from_the_vacuum_eV": {"r²SCAN+rVV10": {"highest_filled": -5.87, "lowest_empty": -3.96}, "HSE06-D3(BJ)": {"highest_filled": -6.7, "lowest_empty": -3.64}}, "dipole_e_Å": -0.32}, {"state": "the arriving gas", "is": "a molecule of HF", "lengths_Å": {"F106–H107": 0.92}, "stiff_vibrations_per_cm": [4095], "bonded_neighbours_Å": {"F106": "H107 0.92", "H107": "F106 0.92"}, "bader_charges_e": {"F106": -0.72, "H107": 0.72}, "homo_lumo_gap_eV": {"r²SCAN+rVV10": 9.73, "HSE06-D3(BJ)": 10.74}}, {"state": "the adsorbed complex", "is": "a minimum off the path, the lowest that was found with the gas whole, which may lie at another site", "energy_eV": -0.97, "lengths_Å": {"F106–H107": 1.07, "H107–O100": 1.3, "F106–H99": 1.78}, "stiff_vibrations_per_cm": [1325, 1574], "bonded_neighbours_Å": {"H99": "O61 0.98", "O100": "H101 0.97, In63 2.09", "F106": "H107 1.07", "H107": "F106 1.07"}, "bader_charges_e": {"H99": 0.64, "O100": -1.24, "F106": -0.8, "H107": 0.7, "sum over the atoms from the gas": -0.1}, "gap_eV": {"r²SCAN+rVV10": 2.21, "HSE06-D3(BJ)": 3.34}, "dipole_e_Å": -0.71, "other_bonds_since_the_reactants": "Zn75–O100 parted"}, {"state": "the path's start", "is": "a minimum", "energy_eV": -0.66, "lengths_Å": {"F106–H107": 0.97, "Ga70–F106": 3.32, "O77–H107": 1.6}}, {"state": "the saddle", "is": "a saddle", "energy_eV": -0.55, "lengths_Å": {"F106–H107": 1.07, "Ga70–F106": 2.18, "O77–H107": 1.32}, "imaginary_wavenumber_per_cm": 207, "stiff_vibrations_per_cm": [1873], "bonded_neighbours_Å": {"Ga70": "O79 1.81, O74 1.88, O56 1.90, O77 1.98, F106 2.18", "O77": "Ga65 1.95, Ga70 1.98, In59 2.24", "F106": "H107 1.07, Ga70 2.18", "H107": "F106 1.07"}, "bader_charges_e": {"Ga70": 1.98, "O77": -1.31, "F106": -0.77, "H107": 0.69, "sum over the atoms from the gas": -0.08}, "gap_eV": {"r²SCAN+rVV10": 1.88, "HSE06-D3(BJ)": 3.03}, "dipole_e_Å": -0.44}, {"state": "the path's end", "is": "a minimum", "energy_eV": -0.97, "lengths_Å": {"F106–H107": 1.73, "Ga70–F106": 1.83, "O77–H107": 0.98}, "stiff_vibrations_per_cm": [3464], "bonded_neighbours_Å": {"Ga70": "O79 1.82, O74 1.89, O56 1.91, O77 2.29, F106 1.83", "O77": "H107 0.98, Ga65 1.94, Ga70 2.29, In59 2.28", "F106": "Ga70 1.83", "H107": "O77 0.98"}, "bader_charges_e": {"Ga70": 1.99, "O77": -1.29, "F106": -0.76, "H107": 0.64, "sum over the atoms from the gas": -0.13}, "gap_eV": {"r²SCAN+rVV10": 1.85, "HSE06-D3(BJ)": 3.0}, "dipole_e_Å": -0.49, "other_bonds_since_the_reactants": "Ga70–O77 parted"}]}, "structures": {"about": "Positions in Å of the reacting groups and the atoms that hold them, with the vacuum along +z. The minima and saddles are r²SCAN+rVV10's. The slab is periodic in its plane, so two bonded atoms may be printed a cell apart.", "the path's start": "O56 8.88 3.28 13.20; In59 6.56 1.27 13.56; Ga65 4.71 3.23 14.77; Ga70 8.43 3.35 15.01; O74 9.78 2.13 15.45; O77 6.61 2.87 15.13; O79 9.11 4.94 15.53; F106 6.85 1.53 17.30; H107 6.67 2.02 16.48", "the saddle": "O56 8.87 3.26 13.26; In59 6.57 1.30 13.57; Ga65 4.65 3.24 14.73; Ga70 8.50 3.34 15.12; O74 9.90 2.11 15.43; O77 6.56 2.98 15.06; O79 9.14 4.99 15.48; F106 7.68 2.70 17.03; H107 6.90 2.71 16.31", "the path's end": "O56 8.84 3.21 13.36; In59 6.63 1.34 13.56; Ga65 4.52 3.22 14.68; Ga70 8.68 3.37 15.27; O74 10.07 2.10 15.45; O77 6.42 3.07 15.04; O79 9.23 5.10 15.34; F106 8.01 2.94 16.91; H107 6.56 2.84 15.99"}, "run_times": ["search for the step's paths with the learned potential PET-MAD and D3(BJ) (107 atoms): 2,841 s on 16 vCPUs (AMD EPYC).", "starts for a second search with the learned potential PET-MAD and D3(BJ) (107 atoms): 272 s on 8 vCPUs (AMD EPYC).", "searches for saddles and their ends with a learned potential, and not DFT (107 atoms): 54 s on one shared H100.", "single points on a second search's paths with the learned potential PET-MAD and D3(BJ) (107 atoms): 122 s on 4 vCPUs (AMD EPYC).", "r²SCAN+rVV10 relaxation, with the learned potential PET-MAD choosing the steps, 9 runs (105 to 107 atoms): 36 to 253 s each on 16 vCPUs (AMD EPYC, Intel Xeon, Intel Xeon 6975P-C).", "r²SCAN+rVV10 single point, with a search for lower electronic states, 12 runs (105 to 107 atoms): 62 to 167 s each on 16 vCPUs (AMD EPYC, AMD EPYC 9755, Intel Xeon, Intel Xeon 6975P-C).", "r²SCAN+rVV10 relaxation of a molecule in the DFT code, with the learned potential PET-MAD choosing the steps (2 atoms): 11 s on 8 vCPUs (AMD EPYC).", "r²SCAN+rVV10 single point of a molecule in the DFT code, with a search for lower electronic states (2 atoms): 17 s on 8 vCPUs (AMD EPYC).", "r²SCAN+rVV10 search for saddles and their ends in the DFT code, with the learned potential PET-MAD choosing the steps (107 atoms): 894 s on 16 vCPUs (AMD EPYC).", "search for the lowest product with the learned potential PET-MAD and D3(BJ) (107 atoms): 503 s on 16 vCPUs (AMD EPYC).", "rev-vdW-DF2 single point, with a search for lower electronic states, 2 runs (105 to 107 atoms): 57 to 62 s each on 16 vCPUs (AMD EPYC, Intel Xeon).", "RPBE single point, with a search for lower electronic states, 2 runs (105 to 107 atoms): 35 to 44 s each on 16 vCPUs (Intel Xeon).", "HSE06-D3(BJ) single point, with a search for lower electronic states (107 atoms): 243 s on 16 vCPUs (Intel Xeon).", "ωB97M-V single point, with a search for lower electronic states (107 atoms): 627 s on 16 vCPUs (AMD EPYC).", "rev-vdW-DF2 single point of a molecule in the DFT code, with a search for lower electronic states (2 atoms): 9 s on 8 vCPUs (AMD EPYC).", "RPBE single point of a molecule in the DFT code, with a search for lower electronic states (2 atoms): 6 s on 8 vCPUs (AMD EPYC).", "HSE06-D3(BJ) single point of a molecule in the DFT code, with a search for lower electronic states (2 atoms): 12 s on 8 vCPUs (AMD EPYC).", "ωB97M-V single point of a molecule in the DFT code, with a search for lower electronic states (2 atoms): 30 s on 8 vCPUs (AMD EPYC).", "HSE06-D3(BJ) single point, with a search for lower electronic states (105 atoms): 16 s on one H200.", "ωB97M-V single point, with a search for lower electronic states (105 atoms): 23 s on one H200.", "rev-vdW-DF2 single points on 3 structures in the DFT code, with a search for lower electronic states (107 atoms): 188 s on 16 vCPUs (Intel Xeon 6975P-C).", "RPBE single points on 3 structures in the DFT code, with a search for lower electronic states (107 atoms): 108 s on 16 vCPUs (Intel Xeon 6975P-C).", "HSE06-D3(BJ) single points on 3 structures in the DFT code, with a search for lower electronic states (107 atoms): 63 s on one H100.", "ωB97M-V single points on 3 structures in the DFT code, with a search for lower electronic states (107 atoms): 95 s on one H100.", "r²SCAN+rVV10 force constants by finite differences in the DFT code, 4 runs (105 to 107 atoms): 362 to 628 s each on 16 vCPUs (AMD EPYC, AMD EPYC 9755, Intel Xeon).", "r²SCAN+rVV10 force constants by finite differences in the DFT code (2 atoms): 25 s on 8 vCPUs (AMD EPYC)."]}